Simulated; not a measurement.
{"formula": "Ag6ZnIn2", "space_group": "P4_2/mnm", "property": "orbital make-up of the electronic states", "method": {"name": "r²SCAN, with Löwdin's projections of the states", "program": "our DFT code", "known_error": "In our tests on 61 crystals, our DFT code and VASP agreed within 0.05 eV on a centre and 1 point on a share nine times in ten, but another choice of orbitals often changes a share by 10 to 60% of itself, and typically moves a centre by 0.1 eV, or by 0.3 for an early metal's d and 0.7 for a metal's p."}, "notes": ["Our DFT code projects the states on free atoms' orbitals, made orthogonal by Löwdin's method, and our own script averages over energy, so counts and shares are approximate.", "A shell's centre is the mean energy of the middle 80% of its filled states, over all its element's atoms, and its marks are the means around their 10% and 90% points. Its count includes its share of the bonds, so a formally empty shell has one too.", "In our tests against measurement (in arXiv:1505.05245 and arXiv:2007.11150), r²SCAN put the d states of Zn and Cd 1.6 to 3.2 eV too high.", "Energies are from the Fermi level, and states are counted down to −12 eV, or −17 for Zn 3d, In 5s and In 5p. A shell may have gaps between its marks, so its centre is a mean and needn't be a level. Weight in a distant band can pull a mark far out, and the centre too.", "Densities of states are of both spins, and are converged to about 5%, except beside narrow peaks and in dips. Those at the Fermi level are averaged over about 0.1 eV, so beside a steep edge they take in its tail.", "The rest of the states lies in shells that aren't named, such as most elements' outer s, or in no orbital, as between the atoms. Most metals' empty p shells aren't projected on, so their neighbours' counts and shares take in part of that weight.", "These states are calculated without spin–orbit coupling, which would split In 5p."], "structure": {"cell": {"a": 8.815, "c": 4.158}, "sites": [["Ag", "4f", 0.3437, 0.3437, 0], ["Ag", "8i", 0.0026, 0.3322, 0], ["Zn", "2a", 0, 0, 0], ["In", "4g", 0.3269, 0.6731, 0]], "relaxed_in": "r²SCAN", "starting_structure": "a calculated one from the Alexandria database"}, "values": {"filled_shells": {"Ag 4d": {"electrons_per_atom": 9.8, "centre_eV": -5.17, "lower_mark_eV": -6.3, "upper_mark_eV": -4.0}, "Zn 3d": {"electrons_per_atom": 10.0, "centre_eV": -7.81, "lower_mark_eV": -8.0, "upper_mark_eV": -7.3}, "In 5s": {"electrons_per_atom": 1.4, "centre_eV": -6.06, "lower_mark_eV": -8.6, "upper_mark_eV": -1.3}, "In 5p": {"electrons_per_atom": 2.8, "centre_eV": -3.35, "lower_mark_eV": -6.8, "upper_mark_eV": -0.5}}, "states_at_the_fermi_level_per_eV_per_atom": 0.26, "mean_states_per_eV_per_atom_in_ranges_from_the_fermi_level": {"−1.5 to 0 eV": 0.28, "−0.3 to 0 eV": 0.3, "0 to 0.3 eV": 0.26, "0 to 1.5 eV": 0.27}, "shares_at_the_fermi_level_percent": {"In 5p": 44, "Ag 4d": 12, "In 5s": 8, "the rest": 37}, "states_at_the_fermi_level_per_eV_per_atom_of_its_element": {"Ag 4d": 0.045, "Zn 3d": 0.006, "In 5s": 0.094, "In 5p": 0.52}}, "ground_state": {"method": "r²SCAN", "program": "our DFT code", "energy_above_hull_meV_per_atom": 27, "magnetic_order": "none"}, "notes_on_the_results": {"notes": ["Within 1.5 eV of the Fermi level the density of states, per eV and atom and averaged over about 0.1 eV, is highest (0.31) at +1.15 eV. Within 1.5 eV of the Fermi level it is lowest (0.23) at −0.60 eV."]}, "run_times": {"this_property": ["Our DFT code, r²SCAN single point with density of states (18 atoms, 144 k-points, 1,024-point k-mesh for the density of states): 36 s on 16 vCPUs (AMD EPYC)."]}}